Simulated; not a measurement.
{"film": "amorphous Ga₂O₃", "defect": "none", "method": "Plane-wave PAW DFT in VASP 6.6.1, with the potentials In_d, Ga_d_GW, Zn, O and H, at 450 eV, in a periodic amorphous cell of about 72 metal atoms, made self-consistent at the one k-point (¼, ¼, ¼). Each run begins with a rough one in PBEsol, which in a charged cell gives a BRMIX warning, as it starts from neutral atoms. Every run is a single point at a structure that r²SCAN relaxed in our DFT code, in a cell that a learned potential had quenched. The O K edge is the absorption of X-rays by one O's 1s electron, in the dipole approximation, as the mean of three polarisations. The cell is made self-consistent, without spin, with a whole 1s electron or half of one taken from that O and from the cell, in the meta-GGA r²SCAN or LAK. With that density held, the empty levels are found at four special k-points. A line's energy is its level, plus the cost in total energy of the whole hole in the same functional, plus one constant for each method, which puts crystalline ZnO's highest peak at 537.6 eV, the median of seven published spectra, which span 1.1 eV. Lines are Gaussians, 1 eV wide at half height, and there are no vibrations or excitations of a second electron. Everything is for 528 to 548 eV. The edge is where the cross-section first reaches 0.25 Mb, the mean energy is weighted by it, and a peak is a maximum that stands out by 3% of the highest. An initial-state shift is the depth of r²SCAN's 1s level with no hole, less the mean in the perfect cell. The O were drawn at random. In, Ga and Zn count as bonded to O within 2.65, 2.35 and 2.5 Å, and to H within 2.45, 2.2 and 2.25, and H to O within 1.3.", "film's_making": "The film is modelled by 8 cubic, periodic and stoichiometric cells of 180 atoms, with no surface and no hydrogen of their own. A learned potential cooled each from a melt, at 10 K/ps from 1,900 to 700 K, at no pressure. r²SCAN relaxed the cells to zero pressure, though a cube keeps a shear stress of about 1 GPa, and aged them: it put a vacancy (neutral, and +2) or a proton at each O, or a hydride beside each metal atom, relaxed, undid that and relaxed again, and kept any form that was over 0.04 eV lower with no O–O or metal–metal bond. A wider search can still find lower ones. A sputtered or ALD film isn't made so, and its structure may differ.", "known_errors": "At three sites in r²SCAN with a whole hole, a 3×3×3 mesh in place of the four k-points changed the cross-section by 1% on average, and moved the edge and peaks by at most 0.1 eV, though a faint peak can come or go. No larger cell was tried, and no second code has repeated a spectrum.", "lab_check": "Six measured peaks of crystalline β-Ga₂O₃, In₂O₃ and Mg(OH)₂ were compared with our nearest ones. On the scale that we had fixed beforehand, from the highest peaks of ZnO and MgO, r²SCAN's with a whole hole were 1.0 eV off on average, or 30% of the peaks' spacing, which misses our bar of 15%. That matched different peaks of MgO, so after seeing the spectra we set the scale here on ZnO alone. On it the miss is 0.5 eV (15%) with a whole hole in either functional, which is no fresh test. Half a hole does as well on the oxides, but gives no separate first peak in the hydroxide. The heights weren't checked, and we found no measured spectrum of a film like these or of a defect.", "series": "O K edges: perfect cells of amorphous Ga₂O₃", "cell": {"name": "cell 7", "atoms": "Ga72 O108", "side_Å": 12.8, "film's_density_g/cm³": 5.26}, "atoms": [{"O": "atom 151", "neighbours_(and_how_many_O_each_metal_has)": "Ga at 1.84 Å (4 O), Ga at 1.85 Å (4 O), Ga at 2.13 Å (5 O)", "initial-state_shift_in_r²SCAN_eV": 0.02, "cross-section_in_Mb_at_every_0.5_eV_from_528_eV": {"r²SCAN, whole hole": "0.00 0.00 0.00 0.00 0.00 0.00 0.00 0.02 0.08 0.21 0.49 0.85 1.12 1.17 1.00 0.79 0.72 0.73 0.74 0.76 0.86 0.89 0.79 0.69 0.64 0.63 0.55 0.43 0.38 0.39 0.40 0.43 0.42 0.35 0.31 0.33 0.36 0.38 0.39 0.36 0.35"}, "peaks_in_eV_(and_Mb)": {"r²SCAN, whole hole": "534.3 (1.18), 538.3 (0.89), 543.7 (0.44)", "r²SCAN, half a hole": "534.6 (1.04), 538.3 (1.03), 540.3 (0.98), 543.4 (0.54)", "LAK, whole hole": "534.3 (1.14), 538.3 (0.87), 543.7 (0.43), 546.8 (0.39)"}, "edge_eV": {"r²SCAN, whole hole": 532.59, "r²SCAN, half a hole": 532.64, "LAK, whole hole": 532.54}, "mean_energy_eV": {"r²SCAN, whole hole": 538.8, "r²SCAN, half a hole": 539.2, "LAK, whole hole": 538.78}}, {"O": "atom 75", "neighbours_(and_how_many_O_each_metal_has)": "Ga at 1.78 Å (4 O), Ga at 1.83 Å (5 O)", "initial-state_shift_in_r²SCAN_eV": -0.36, "cross-section_in_Mb_at_every_0.5_eV_from_528_eV": {"r²SCAN, whole hole": "0.00 0.00 0.00 0.00 0.00 0.00 0.02 0.09 0.22 0.47 0.72 0.85 0.97 1.15 1.08 0.87 0.80 0.88 0.84 0.67 0.57 0.51 0.52 0.56 0.59 0.60 0.59 0.48 0.39 0.36 0.36 0.36 0.32 0.29 0.25 0.24 0.26 0.27 0.29 0.31 0.35"}, "peaks_in_eV_(and_Mb)": {"r²SCAN, whole hole": "534.6 (1.17), 536.6 (0.89), 540.7 (0.61)", "r²SCAN, half a hole": "535.0 (1.14), 536.9 (1.11), 540.5 (0.82)", "LAK, whole hole": "534.5 (1.17), 536.6 (0.85), 540.7 (0.59)"}, "edge_eV": {"r²SCAN, whole hole": 532.07, "r²SCAN, half a hole": 532.27, "LAK, whole hole": 532.0}, "mean_energy_eV": {"r²SCAN, whole hole": 538.25, "r²SCAN, half a hole": 538.68, "LAK, whole hole": 538.2}}, {"O": "atom 163", "neighbours_(and_how_many_O_each_metal_has)": "Ga at 1.81 Å (4 O), Ga at 1.84 Å (4 O), Ga at 2.03 Å (5 O)", "initial-state_shift_in_r²SCAN_eV": 0.44, "cross-section_in_Mb_at_every_0.5_eV_from_528_eV": {"r²SCAN, whole hole": "0.00 0.00 0.00 0.00 0.00 0.00 0.00 0.05 0.20 0.34 0.46 0.71 0.96 1.01 0.97 0.84 0.74 0.65 0.62 0.70 0.75 0.76 0.78 0.75 0.62 0.55 0.59 0.66 0.69 0.68 0.61 0.51 0.45 0.40 0.35 0.34 0.36 0.36 0.38 0.41 0.40"}, "peaks_in_eV_(and_Mb)": {"r²SCAN, whole hole": "534.4 (1.01), 539.1 (0.79), 542.1 (0.70)", "r²SCAN, half a hole": "535.0 (1.01), 539.1 (0.95), 542.3 (0.91), 547.3 (0.51)", "LAK, whole hole": "534.5 (0.96), 539.0 (0.76), 542.1 (0.69)"}, "edge_eV": {"r²SCAN, whole hole": 532.13, "r²SCAN, half a hole": 532.56, "LAK, whole hole": 532.01}, "mean_energy_eV": {"r²SCAN, whole hole": 539.11, "r²SCAN, half a hole": 539.59, "LAK, whole hole": 539.1}}, {"O": "atom 82", "neighbours_(and_how_many_O_each_metal_has)": "Ga at 1.81 Å (4 O), Ga at 1.84 Å (4 O), Ga at 1.95 Å (4 O)", "initial-state_shift_in_r²SCAN_eV": 0.56, "cross-section_in_Mb_at_every_0.5_eV_from_528_eV": {"r²SCAN, whole hole": "0.00 0.00 0.00 0.00 0.00 0.00 0.00 0.00 0.02 0.07 0.18 0.46 0.81 1.05 1.00 0.97 1.08 0.96 0.73 0.76 0.92 0.98 1.05 0.98 0.83 0.68 0.50 0.44 0.43 0.41 0.37 0.34 0.31 0.29 0.27 0.25 0.27 0.33 0.37 0.39 0.38"}, "peaks_in_eV_(and_Mb)": {"r²SCAN, whole hole": "534.6 (1.07), 536.0 (1.09), 539.1 (1.05)", "r²SCAN, half a hole": "536.0 (1.20), 539.8 (1.30)", "LAK, whole hole": "534.6 (1.05), 535.9 (1.13), 539.1 (0.97)"}, "edge_eV": {"r²SCAN, whole hole": 533.16, "r²SCAN, half a hole": 533.29, "LAK, whole hole": 533.09}, "mean_energy_eV": {"r²SCAN, whole hole": 538.95, "r²SCAN, half a hole": 539.51, "LAK, whole hole": 538.89}}, {"O": "atom 157", "neighbours_(and_how_many_O_each_metal_has)": "Ga at 1.84 Å (4 O), Ga at 1.87 Å (4 O), Ga at 1.94 Å (4 O)", "initial-state_shift_in_r²SCAN_eV": 0.79, "cross-section_in_Mb_at_every_0.5_eV_from_528_eV": {"r²SCAN, whole hole": "0.00 0.00 0.00 0.00 0.00 0.00 0.00 0.00 0.00 0.02 0.12 0.44 1.00 1.44 1.47 1.27 1.08 1.01 0.95 0.85 0.78 0.70 0.62 0.49 0.38 0.37 0.40 0.41 0.40 0.39 0.41 0.43 0.43 0.43 0.41 0.40 0.40 0.41 0.42 0.39 0.36"}, "peaks_in_eV_(and_Mb)": {"r²SCAN, whole hole": "534.7 (1.50), 543.5 (0.43)", "r²SCAN, half a hole": "535.5 (1.29)", "LAK, whole hole": "534.7 (1.47), 544.4 (0.43)"}, "edge_eV": {"r²SCAN, whole hole": 533.26, "r²SCAN, half a hole": 533.36, "LAK, whole hole": 533.2}, "mean_energy_eV": {"r²SCAN, whole hole": 538.89, "r²SCAN, half a hole": 539.36, "LAK, whole hole": 538.86}}, {"O": "atom 95", "neighbours_(and_how_many_O_each_metal_has)": "Ga at 1.86 Å (5 O), Ga at 1.92 Å (6 O), Ga at 1.95 Å (5 O)", "initial-state_shift_in_r²SCAN_eV": -0.95, "cross-section_in_Mb_at_every_0.5_eV_from_528_eV": {"r²SCAN, whole hole": "0.00 0.00 0.00 0.00 0.00 0.00 0.01 0.04 0.11 0.25 0.51 0.82 0.99 1.02 0.96 0.80 0.61 0.48 0.48 0.55 0.61 0.71 0.81 0.82 0.75 0.71 0.69 0.65 0.66 0.77 0.80 0.64 0.51 0.43 0.36 0.32 0.33 0.36 0.39 0.39 0.37"}, "peaks_in_eV_(and_Mb)": {"r²SCAN, whole hole": "534.4 (1.02), 539.2 (0.83), 542.8 (0.81)", "r²SCAN, half a hole": "535.1 (1.02), 539.3 (0.88), 542.8 (1.08), 546.8 (0.48)", "LAK, whole hole": "534.4 (0.95), 539.3 (0.80), 542.8 (0.77)"}, "edge_eV": {"r²SCAN, whole hole": 532.51, "r²SCAN, half a hole": 532.6, "LAK, whole hole": 532.46}, "mean_energy_eV": {"r²SCAN, whole hole": 539.31, "r²SCAN, half a hole": 539.76, "LAK, whole hole": 539.32}}, {"O": "atom 107", "neighbours_(and_how_many_O_each_metal_has)": "Ga at 1.86 Å (4 O), Ga at 1.87 Å (4 O), Ga at 1.90 Å (4 O)", "initial-state_shift_in_r²SCAN_eV": 0.88, "cross-section_in_Mb_at_every_0.5_eV_from_528_eV": {"r²SCAN, whole hole": "0.00 0.00 0.00 0.00 0.00 0.00 0.00 0.00 0.01 0.03 0.11 0.38 0.79 1.10 1.19 1.07 0.91 1.00 1.16 1.14 1.15 1.11 0.96 0.79 0.62 0.51 0.39 0.30 0.28 0.30 0.31 0.30 0.30 0.33 0.35 0.36 0.36 0.36 0.36 0.34 0.33"}, "peaks_in_eV_(and_Mb)": {"r²SCAN, whole hole": "534.9 (1.19), 537.1 (1.17), 546.7 (0.37)", "r²SCAN, half a hole": "535.2 (0.93), 538.4 (1.55)", "LAK, whole hole": "535.0 (1.16), 537.0 (1.14), 546.8 (0.37)"}, "edge_eV": {"r²SCAN, whole hole": 533.32, "r²SCAN, half a hole": 533.35, "LAK, whole hole": 533.29}, "mean_energy_eV": {"r²SCAN, whole hole": 538.84, "r²SCAN, half a hole": 539.38, "LAK, whole hole": 538.84}}, {"O": "atom 90", "neighbours_(and_how_many_O_each_metal_has)": "Ga at 1.84 Å (4 O), Ga at 1.90 Å (5 O), Ga at 2.01 Å (5 O)", "initial-state_shift_in_r²SCAN_eV": -0.67, "cross-section_in_Mb_at_every_0.5_eV_from_528_eV": {"r²SCAN, whole hole": "0.00 0.00 0.00 0.00 0.00 0.00 0.01 0.04 0.15 0.41 0.79 1.05 0.98 0.72 0.53 0.47 0.55 0.70 0.76 0.71 0.72 0.83 0.92 0.90 0.90 0.85 0.69 0.54 0.48 0.46 0.46 0.46 0.45 0.47 0.49 0.43 0.37 0.36 0.37 0.35 0.33"}, "peaks_in_eV_(and_Mb)": {"r²SCAN, whole hole": "533.6 (1.06), 536.9 (0.76), 539.1 (0.92), 544.9 (0.49)", "r²SCAN, half a hole": "533.8 (0.98), 536.8 (0.82), 540.1 (1.13), 544.6 (0.63)", "LAK, whole hole": "533.6 (1.01), 537.0 (0.74), 539.2 (0.88), 544.8 (0.49)"}, "edge_eV": {"r²SCAN, whole hole": 532.23, "r²SCAN, half a hole": 532.3, "LAK, whole hole": 532.17}, "mean_energy_eV": {"r²SCAN, whole hole": 539.11, "r²SCAN, half a hole": 539.58, "LAK, whole hole": 539.11}}], "mean_spectrum_of_those_atoms": {"cross-section_in_Mb_at_every_0.5_eV_from_528_eV": {"r²SCAN, whole hole": "0.00 0.00 0.00 0.00 0.00 0.00 0.01 0.03 0.10 0.23 0.42 0.69 0.95 1.08 1.02 0.89 0.81 0.80 0.78 0.77 0.79 0.81 0.81 0.75 0.67 0.61 0.55 0.49 0.46 0.47 0.47 0.43 0.40 0.37 0.35 0.33 0.34 0.36 0.37 0.37 0.36", "r²SCAN, half a hole": "0.00 0.00 0.00 0.00 0.00 0.00 0.01 0.03 0.09 0.19 0.35 0.55 0.75 0.89 0.95 0.95 0.91 0.90 0.91 0.92 0.94 0.98 0.98 0.94 0.90 0.83 0.73 0.65 0.62 0.62 0.61 0.56 0.51 0.46 0.42 0.41 0.41 0.43 0.44 0.43 0.41", "LAK, whole hole": "0.00 0.00 0.00 0.00 0.00 0.00 0.01 0.04 0.12 0.24 0.43 0.70 0.94 1.05 0.99 0.88 0.80 0.76 0.74 0.74 0.75 0.77 0.77 0.71 0.64 0.59 0.53 0.48 0.46 0.46 0.46 0.42 0.39 0.37 0.35 0.33 0.34 0.35 0.36 0.36 0.35"}, "peaks_in_eV_(and_Mb)": {"r²SCAN, whole hole": "534.6 (1.09), 538.7 (0.81)", "r²SCAN, half a hole": "535.2 (0.96), 538.8 (0.98)", "LAK, whole hole": "534.5 (1.05), 538.7 (0.77)"}, "edge_eV": {"r²SCAN, whole hole": 532.57, "r²SCAN, half a hole": 532.72, "LAK, whole hole": 532.54}, "mean_energy_eV": {"r²SCAN, whole hole": 538.91, "r²SCAN, half a hole": 539.39, "LAK, whole hole": 538.89}}, "run_times": ["r²SCAN ground state, with core levels and field gradients, in VASP (180 atoms): 1,113 s on 16 vCPUs (AMD EPYC).", "r²SCAN single point with a core hole, and its absorption at that density, in VASP, 8 runs (180 atoms): 1,756 to 2,469 s each on 16 vCPUs (AMD EPYC, Intel Xeon).", "r²SCAN single point with half a core hole, and its absorption at that density, in VASP, 8 runs (180 atoms): 1,903 to 2,807 s each on 16 vCPUs (AMD EPYC, Intel Xeon).", "LAK single point with a core hole, and its absorption at that density, in VASP, 8 runs (180 atoms): 1,980 to 4,293 s each on 16 vCPUs (AMD EPYC, Intel Xeon).", "LAK ground state, with core levels and field gradients, in VASP (180 atoms): 530 s on 16 vCPUs (AMD EPYC)."]}